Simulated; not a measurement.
{"formula": "Sr2ScTiO6", "space_group": "C2/m", "property": "band gap", "method": {"name": "HSE06, without phonons or spin–orbit coupling", "program": "dft", "known_error": "In our tests HSE06 and r²SCAN disagreed on which magnets are half-metals, as on Co₂MnSi and Co₂FeSi, and we have no test of one spin's gap against measurement."}, "notes": ["HSE06 exaggerates a metal's splitting of the spins, and can make a half-metal of one that really has no such gap, or no moments.", "The calculation keeps the crystal's symmetry, so it could miss a gap that needs orbitals or charges to order, or atoms to pair.", "The remaining notes are on the crystal's structure and ground state.", "r²SCAN can give a metal moments that are too large, or that the real one lacks, and can choose the wrong order."], "caution": "The crystal's structure or ground state is in some doubt; see the notes after the results.", "structure": {"cell": {"a": 9.79, "b": 5.649, "c": 5.671, "beta": 125.34}, "sites": [["Sr", "4i", 0.2497, 0, 0.7479], ["Sc", "2a", 0, 0, 0], ["Ti", "2d", 0, 0.5, 0.5], ["O", "4i", 0.2579, 0, 0.2162], ["O", "8j", 0.0216, 0.2574, 0.2797]], "relaxed_in": "r²SCAN", "starting_structure": "a calculated one from the Alexandria database"}, "values": {"band_gap_eV": 0.0, "gap_of_one_spin_eV": 5.08, "sizes_of_the_largest_moments_within_atomic_spheres_μB": {"O": 0.18}}, "ground_state": {"method": "r²SCAN", "program": "dft", "energy_above_hull_meV_per_atom": 60, "band_gap_eV": 0.0, "magnetic_order": "ferromagnetic"}, "notes_on_the_results": {"notes": ["It is a half-metal in HSE06: the majority spin has a gap of 5.08 eV, with the Fermi level about 0.6 eV above the gap's lower edge.", "In r²SCAN it is a half-metal too.", "The remaining notes are on the crystal's structure and ground state.", "The crystal's carriers and moments are those of holes in its anions' p bands. A functional without exact exchange spreads such holes too far, and so can a hybrid on the same symmetric structure. A real crystal would probably trap them, on single anions or in bonds between two, and not be a magnetic metal."]}, "run_times": {"this_property": ["HSE06 single point with band energies (10 atoms, 5×5×5 k-mesh, bands at 15 k-points, spin-polarised): 44 s on 16 vCPUs (AMD EPYC).", "PBEsol+U single point (10 atoms, 3×3×3 k-mesh, spin-polarised): 8 s on 4 vCPUs (AMD EPYC).", "HSE06 single point (10 atoms, 5×5×5 k-mesh, spin-polarised): 36 s on 16 vCPUs (AMD EPYC).", "Together these used 22 vCPU-minutes."]}}